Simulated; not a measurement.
{"formula": "RbAgCdSe2", "space_group": "Cmme", "property": "refractive index and optical absorption", "method": {"name": "r²SCAN+rVV10 by independent particles, moved to HSE06's gap, without excitons, local fields, phonons or spin–orbit coupling", "program": "dft", "known_error": "In our tests on 54 crystals with direct gaps over 1.2 eV, it missed the refractive index measured below the gap by 3% on average, while Abbe numbers were about a quarter too high, and absorption near the edge was often only half the measured."}, "notes": ["The onsets share the error of HSE06's gap. In our tests on 80 compounds of Cu or Ag, HSE06 missed the measured gap by 0.35 eV on average, and was usually too narrow.", "The remaining notes are on the crystal's structure and ground state.", "r²SCAN+rVV10 puts Cu's and Ag's filled d levels too high, so such a compound's gap is typically 0.6 to 1.1 eV too narrow, and can close."], "values": {"refractive_index_at_long_wavelengths": 2.33, "electronic_permittivity": 5.43, "refractive_index_at_589_nm": 2.49, "refractive_index_at_589_nm_by_polarisation": {"along a": 2.47, "along b": 2.56, "along c": 2.45}, "birefringence_at_long_wavelengths": 0.068, "birefringence_at_589_nm": 0.113, "abbe_number": null, "onset_of_direct_absorption_at_1_per_μm_eV": 2.98, "onset_above_band_gap_eV": 0.69, "onset_of_direct_absorption_at_10_per_μm_eV": 3.42, "direct_absorption_at_589_nm_per_μm": 0, "efficiency_of_an_ideal_solar_cell_0.5_μm_thick_by_direct_absorption_percent": 4.8}, "structure": {"cell": {"a": 6.336, "b": 14.398, "c": 6.259}, "sites": [["Rb", "4g", 0, 0.25, 0.2348], ["Ag", "4c", 0, 0, 0], ["Cd", "4b", 0.25, 0, 0.5], ["Se", "8m", 0, 0.1195, 0.7166]], "relaxed_in": "r²SCAN+rVV10", "starting_structure": "a calculated one, made by putting other elements into a structure from the Materials Project or the Crystallography Open Database and relaxing it with the learned potential PET-OMat"}, "ground_state": {"method": "r²SCAN+rVV10", "program": "dft", "energy_above_hull_meV_per_atom": 22, "magnetic_order": "none"}, "notes_on_the_results": {"notes": ["Every transition is moved up by 0.54 eV, which makes the least direct gap 2.54 eV, as in HSE06. The band gap in HSE06 is 2.30 eV, and without phonons nothing is absorbed between the two.", "The transition across r²SCAN+rVV10's least direct gap, at Γ, is forbidden or nearly so: its Kane energy 2|p|²/m is under 0.01 eV. The first transition at that point whose mean Kane energy is 1 eV or more lies 0.48 eV higher.", "Direct absorption that is under 1 per μm, but can still matter in a thick piece, begins at the least direct gap of 2.54 eV.", "Some polarisation reaches 1 per μm at 2.81 eV, and at 3.26 eV all of them do, a spread of 0.45 eV. By axis, it is first reached at 3.02 eV along a, 2.81 eV along b and 3.26 eV along c.", "Up to 10 eV, the mean ε₂, smoothed by 0.1 eV, has a peak of 9.4 at 4.8 eV.", "The mean index rises by 0.1531 from 656 to 486 nm, for an Abbe number of 9.8, which doesn't count, since the crystal absorbs at or near those wavelengths.", "Sunlight (AM1.5G) offers 9.0 mA/cm² above the band gap of 2.30 eV, of which a film 500 nm thick on a mirror, with no reflection at its front, absorbs 2.7 by direct transitions. With only the radiative loss of a perfect absorber with that gap, a film's efficiency would be 4.8%."]}, "run_times": {"this_property": ["HSE06 single point with band energies (10 atoms, 36 k-points, bands at 3 k-points): 16 s on 16 vCPUs (AMD EPYC).", "r²SCAN+rVV10 single point with independent-particle optics (10 atoms, 64 k-points, 32-point k-mesh for the optics, 131 bands, k·p interpolation between the k-points): 3.1 min on 4 vCPUs (Intel Xeon).", "r²SCAN+rVV10 single point with independent-particle optics (10 atoms, 64 k-points, 1 k-point for the optics, 19 empty bands): 69 s on 4 vCPUs (Intel Xeon).", "Together these used 21 vCPU-minutes."]}}